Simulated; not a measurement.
{"material": "monolayer HfSe₂ on CoSi₂(111)", "family": "contacts to monolayer semiconductors", "design": {"channel": "HfSe2", "contact": "CoSi2", "face": null}, "system": "monolayer HfSe₂ on CoSi₂(111)", "channel": "HfSe₂", "contact": "CoSi₂", "contact_structure": "fluorite", "contact_face": "(111)", "method": "One unstrained sheet on a slab of the contact, relaxed in r²SCAN+rVV10 by our DFT code, with 0.1 eV of Gaussian smearing, from a structure that the learned potential PET-MAD had chosen and relaxed. The free sheet's HSE06 band edges, with spin–orbit shifts from r²SCAN in VASP, are placed by the electrostatic potential at the sheet's innermost atoms. The values are the cells' weighted mean.", "check_against_measurements": {"summary": "Against published spectra of 18 monolayers on clean conductors (such as those of Bruix et al.), hole barriers were 0.20 eV off (root mean square, and 0.64 at worst), and the change from one channel to another 0.13 eV off, while three monolayer transistors' electron barriers (Xing et al. and Liu et al.) were 0.16 to 0.63 eV under the calculated ones. The change from one contact to another is much less sure: in those spectra it was 0.23 eV off, no better than predicting no change (0.20), and in devices, mostly of thicker flakes that were calculated as one sheet, it was 0.34 eV off against 0.42, a gain that rests on one laboratory's series, with only 5 of 14 large calculated changes measured at half their size or more. One more measured contact gave no result, as its relaxation didn't settle. A later comparison, with one spectrum each of MoSSe, WSSe, PtTe₂, phosphorene, arsenene and PbI₂ (such as that of Sakano et al.), was worse: their hole barriers were 0.38 eV off (0.73 for phosphorene), and a change of channel 0.41 eV, against 0.73 for predicting none. Beyond those, only the dichalcogenides of Mo and W, PtSe₂, InSe and GaSe were compared. The other properties, the metallic compounds and most of the other contacts weren't.", "properties": {"electron barrier": {"bar": "missed, with an error of 0.23 eV in a change of contact in spectra, against 0.20 for predicting no change, though it met the bar in devices and, over all the spectra, for a change of channel", "least_change_taken_as_resolved": "0.45 eV"}, "hole barrier": {"bar": "missed, with an error of 0.23 eV in a change of contact in spectra, against 0.20 for predicting no change, though it met the bar in devices and, over all the spectra, for a change of channel", "least_change_taken_as_resolved": "0.45 eV"}}, "failed": {"a barrier's change between two contacts, against spectra": "an error in a change of 0.23 eV, against a bar of 0.40 and 0.20 for predicting no change, though it beat that against devices"}}, "limits": "This is an ideal, clean and static contact to an undoped sheet, unlike a metal that is evaporated straight onto one. The free sheet's edges are moved rigidly, which leaves out the contact's screening of the gap and the mixing of their states. Barriers read from transistors can be far lower. Only pure Fe, Co and Ni have spin, and no charge density wave is looked for, though a contact's free top layer can relax into one. The sheet can shift one thin slab's work function by up to about 0.3 eV.", "caution": "Some of these results are doubtful; see the notes after them.", "definitions": "The electron barrier is the sheet's conduction edge less the Fermi level, and the hole barrier the Fermi level less its valence edge. The spacing is between the two facing planes of atoms. The work of separation parts the two without letting either relax.", "free_sheet": {"structure": "1T", "lattice_A": [3.754, 3.754], "ionisation_energy_eV": 5.908, "electron_affinity_eV": 4.772}, "values": {"electron_barrier_eV": 0.288, "hole_barrier_eV": 0.848, "work_function_of_slab_underside_eV": 5.179, "vacuum_level_change_on_adding_sheet_eV": -0.32, "rigid_work_of_separation_J_per_m2": 0.526, "spacing_between_outer_planes_A": 2.657}, "cells": [{"contact_thickness": "9 planes", "contact_strains": [0.0005, 0.0005], "area_A2": 12.21, "weight": 0.5, "values": {"electron_barrier_eV": 0.282, "hole_barrier_eV": 0.854, "work_function_of_slab_underside_eV": 5.102, "vacuum_level_change_on_adding_sheet_eV": -0.285, "rigid_work_of_separation_J_per_m2": 0.616, "spacing_between_outer_planes_A": 2.589}, "largest_force_eV_per_A": 0.016, "structure_from_learned_potential": {"cell_A": [[3.754, 0.0, 0.0], [-1.877, 3.251, 0.0], [0.0, 0.0, 27.645]], "symbols": ["Hf", "Se", "Se", "Si", "Co", "Si", "Si", "Co", "Si", "Si", "Co", "Si"], "positions_A": [[0.087, 2.122, 19.093], [0.087, 4.291, 20.645], [1.965, 3.204, 17.532], [0.0, -0.002, 14.414], [0.0, 2.164, 13.78], [1.878, 1.081, 13.023], [0.0, 2.168, 11.498], [1.877, 1.084, 10.71], [0.0, 0.0, 9.927], [1.877, 1.084, 8.402], [0.0, 0.0, 7.619], [0.0, 2.168, 7.0]]}, "structure_after_dft": {"cell_A": [[3.754, 0.0, 0.0], [-1.877, 3.251, 0.0], [0.0, 0.0, 27.645]], "symbols": ["Hf", "Se", "Se", "Si", "Co", "Si", "Si", "Co", "Si", "Si", "Co", "Si"], "positions_A": [[0.064, 2.131, 18.681], [0.064, 4.299, 20.205], [1.941, 3.215, 17.072], [0.051, -0.032, 14.483], [0.052, 2.135, 13.804], [1.927, 1.052, 13.212], [0.0, 2.168, 11.542], [1.877, 1.084, 10.889], [0.0, 0.0, 10.134], [1.877, 1.084, 8.57], [0.0, 0.0, 7.863], [0.0, 2.168, 7.212]]}}, {"contact_thickness": "12 planes", "contact_strains": [0.0005, 0.0005], "area_A2": 12.21, "weight": 0.5, "values": {"electron_barrier_eV": 0.294, "hole_barrier_eV": 0.843, "work_function_of_slab_underside_eV": 5.256, "vacuum_level_change_on_adding_sheet_eV": -0.355, "rigid_work_of_separation_J_per_m2": 0.436, "spacing_between_outer_planes_A": 2.725}, "largest_force_eV_per_A": 0.006, "structure_from_learned_potential": {"cell_A": [[3.754, 0.0, 0.0], [-1.877, 3.251, 0.0], [0.0, 0.0, 30.709]], "symbols": ["Hf", "Se", "Se", "Si", "Co", "Si", "Si", "Co", "Si", "Si", "Co", "Si", "Si", "Co", "Si"], "positions_A": [[3.841, 2.124, 22.157], [3.842, 4.294, 23.709], [5.719, 3.207, 20.596], [-0.002, -0.002, 17.476], [-0.002, 2.163, 16.843], [1.876, 1.081, 16.089], [0.0, 2.168, 14.562], [1.877, 1.084, 13.782], [0.0, 0.0, 13.013], [1.877, 1.084, 11.482], [0.0, 0.0, 10.707], [0.0, 2.168, 9.925], [0.0, 0.0, 8.402], [0.0, 2.168, 7.619], [1.877, 1.084, 7.0]]}, "structure_after_dft": {"cell_A": [[3.754, 0.0, 0.0], [-1.877, 3.251, 0.0], [0.0, 0.0, 30.709]], "symbols": ["Hf", "Se", "Se", "Si", "Co", "Si", "Si", "Co", "Si", "Si", "Co", "Si", "Si", "Co", "Si"], "positions_A": [[3.773, 2.164, 21.853], [3.773, 4.332, 23.387], [5.651, 3.248, 20.257], [0.002, -0.0, 17.532], [0.002, 2.167, 16.848], [1.879, 1.084, 16.166], [0.0, 2.168, 14.577], [1.877, 1.084, 13.855], [0.0, 0.0, 13.129], [1.877, 1.084, 11.539], [0.0, 0.0, 10.831], [0.0, 2.168, 10.06], [0.0, 0.0, 8.526], [0.0, 2.168, 7.775], [1.877, 1.084, 7.134]]}}], "notes_on_the_results": {"known_limit": "For monolayer HfSe₂ on CoSi₂(111), the barriers depend on where in the sheet its HSE06 edges are lined up. If r²SCAN+rVV10's potential is read at the face that is away from the contact, in place of the innermost atoms, the electron barrier is about 0.21 eV lower, and the hole barrier as much higher, which is 19% of the sheet's gap. Which reading is the better is untested here, so that is an uncertainty, and not a correction. Both come from the same runs of our DFT code, and differ because the contact doesn't shift the potential evenly through the sheet."}, "run_times": ["starting structure from the learned potential PET-MAD, 2 runs (12 to 15 atoms): 14 to 23 s each on 16 vCPUs (AMD EPYC).", "r²SCAN+rVV10 relaxation in our DFT code, 2 runs (12 to 15 atoms): 54 to 56 s each on 16 vCPUs (AMD EPYC).", "r²SCAN+rVV10 single point in our DFT code, 2 runs (12 to 15 atoms): 42 to 50 s each on 16 vCPUs (AMD EPYC).", "r²SCAN+rVV10 single points on the whole and its two parts in our DFT code, 2 runs (12 to 15 atoms): 57 to 93 s each on 16 vCPUs (AMD EPYC, Intel Xeon)."]}